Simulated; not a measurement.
{"formula": "Cu2ZnIn2S5", "space_group": "Cm", "property": "point defect", "of": {"defect": "Al on Zn's site"}, "method": {"name": "DD-RSH-CAM supercell at one k-point, with the atoms held where r²SCAN left them after a search in PBEsol, and corrected for its size", "program": "VASP 6.6.1, with our DFT code for the band gap and the permittivities, and pydefect 0.10.1 for the correction", "known_error": "Seventeen donors' levels were 0.19 eV from measured ones on average, but the six deeper than 0.1 eV were 0.4 off and the worst 1.7."}, "notes": ["Those differ slightly, which adds to the error of any difference between the runs, and can by itself fail a check.", "Only the nearest neighbours are listed, so longer bonds may be left out.", "A shallow level's depth isn't the hybrid's own, since the model takes its mass and permittivity from the study in r²SCAN.", "The remaining notes are on the crystal's structure and ground state.", "r²SCAN puts Cu's and Ag's filled d levels too high, so such a compound's gap is typically 0.6 to 1.1 eV too narrow, and can close."], "caution": "Some of these results are doubtful; see the notes after them.", "structure": {"cell": {"a": 20.263, "b": 3.91, "c": 5.477, "beta": 105.68}, "sites": [["Cu", "2a", 0, 0, 0], ["Cu", "2a", 0.1998, 0, 0.2017], ["Zn", "2a", 0.4062, 0, 0.4154], ["In", "2a", 0.5965, 0, 0.6031], ["In", "2a", 0.8025, 0, 0.8183], ["S", "2a", 0.1005, 0, 0.3269], ["S", "2a", 0.3004, 0, 0.5311], ["S", "2a", 0.4963, 0, 0.7749], ["S", "2a", 0.7001, 0, 0.98], ["S", "2a", 0.9073, 0, 0.1755]], "relaxed_in": "r²SCAN", "starting_structure": "a calculated one from the Materials Project"}, "values": {"host_band_gap_eV": 1.67, "stable_charges": [1, 0], "transition_levels": [{"charges": "+1/0", "above_valence_band_eV": 1.65, "below_conduction_band_eV": 0.02, "kind": "shallow donor"}]}, "ground_state": {"method": "r²SCAN", "program": "our DFT code", "energy_above_hull_meV_per_atom": 12, "magnetic_order": "none"}, "notes_on_the_results": {"notes": ["Charges from +1 to −1 were calculated, in a supercell of 50 atoms whose images lie 9.5 Å apart. There, at one mean-value k-point, away from Γ, VASP relaxed eleven defect structures with PBEsol, and then, with r²SCAN, the best at each charge that the defect held. A relaxation stops, often at its first step in the second functional, once it is predicted to gain under 4 meV more in the first or 8 meV in the second, and that gain is counted. One that runs out of steps may have up to 50 meV left. The size correction (after Kumagai and Oba) uses a static permittivity of 10.5 to 10.9 by axis, from our DFT code's perturbation theory with r²SCAN. That functional gives this crystal a direct gap of only 0.32 eV, so the permittivity is a rough one, from a coarse k-mesh that avoids the points of high symmetry.", "VASP then ran DD-RSH-CAM on four of the defect's structures and on the perfect cell, with the atoms held. Those are the states that were stable in r²SCAN or might become so, and the hybrid hasn't tested any other charge. The valence-band top is the perfect cell's highest level, moved by r²SCAN's step from its k-point to the true top, and the gap of 1.7 eV is DD-RSH-CAM's by our DFT code. DD-RSH-CAM's share of exact exchange falls from 100% at short range to 12% at long range, which is the inverse of the crystal's electronic permittivity, and is half way between at 0.4 Å. In our tests DD-RSH-CAM gives Cu₂O its measured gap, but makes those of CuCl, CuBr and CuI 0.5 to 0.8 eV too wide.", "As the Fermi level rises through the gap, the defect's charge goes from +1 to 0. (+1/0) is shallow: no deeper state of its electron was found, and a hydrogen-like model with a calculated band mass of 0.14 free-electron masses binds it by roughly 0.017 eV. No negative state was found to be stable in the gap (though the crossing (+1/−1) lies only 0.44 eV inside the conduction band).", "Counting from the valence-band top, the study from r²SCAN's energies, in HSE06's gap of 1.2 eV, has (+1/0) shallow, about 0.017 eV from the conduction-band bottom by a hydrogen-like model.", "At a charge of +1, it has 4 S at 2.24 to 2.31 Å, where Zn had 4 S at 2.29 to 2.39 Å."]}, "run_times": {"this_property": ["Our DFT code, r²SCAN DFPT permittivity and Born charges with their ground state (10 atoms, 192 k-points, further k-points of its own for the field's response): 4.4 min on 4 vCPUs (Intel Xeon 6975P-C).", "Our DFT code, RPA@r²SCAN dielectric matrix at one q-point with its ground state (10 atoms, 6 k-points, 871 empty bands, 150 eV screening cutoff): 34 s on 16 vCPUs (AMD EPYC).", "Our DFT code, DD-RSH-CAM single point (10 atoms, 100 k-points): 4.2 min on 16 vCPUs (AMD EPYC).", "Our DFT code, r²SCAN single point (10 atoms, 48 k-points): 11 s on 4 vCPUs (Intel Xeon 6975P-C).", "Our DFT code, HSE06 single point (10 atoms, 100 k-points): 2.9 min on 16 vCPUs (AMD EPYC).", "Our DFT code, r²SCAN single point with band energies (10 atoms, 100 k-points, bands at 4 k-points): 15 s on 4 vCPUs (AMD EPYC).", "Our DFT code, r²SCAN DFPT permittivity and Born charges with their ground state (10 atoms, 48 k-points): 2.2 min on 16 vCPUs (AMD EPYC).", "Our DFT code, r²SCAN DFPT Γ-point phonons with their ground state (10 atoms, 48 k-points): 14 min on 16 vCPUs (AMD EPYC).", "pydefect, finite-size charge corrections, 19 runs: 2 to 3 s each on 4 vCPUs, summing to 44 s.", "Its runs, timed or not, include those on the perfect crystal, and the semilocal search for the defect's structures."]}}